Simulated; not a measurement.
{"formula": "Nb3Sb(PO4)6", "space_group": "R3", "property": "band gap", "method": {"name": "HSE06, without phonons or spin–orbit coupling, but for the values that name the coupling", "program": "dft", "known_error": "In our tests on 25 oxides of early transition metals to which it gave 2 to 4 eV, HSE06 missed the measured gap, mostly an edge of absorption, by 0.4 eV on average, and was usually too wide."}, "notes": ["The change that spin–orbit coupling makes to the gap is from HSE06 made self-consistent with it.", "Coordinates of k are in the reciprocal axes of the conventional cell."], "structure": {"cell": {"a": 8.743, "c": 22.339}, "sites": [["Nb", "3a", 0, 0, 0], ["Nb", "3a", 0, 0, 0.2188], ["Nb", "3a", 0, 0, 0.4984], ["Sb", "3a", 0, 0, 0.7199], ["P", "9b", 0.0005, 0.2842, 0.608], ["P", "9b", 0.024, 0.7451, 0.1081], ["O", "9b", 0.0195, 0.1949, 0.5511], ["O", "9b", 0.0456, 0.851, 0.1655], ["O", "9b", 0.0772, 0.8702, 0.0534], ["O", "9b", 0.0866, 0.8262, 0.7698], ["O", "9b", 0.149, 0.4656, 0.9306], ["O", "9b", 0.1746, 0.4441, 0.3268], ["O", "9b", 0.1642, 0.6868, 0.1142], ["O", "9b", 0.1824, 0.4525, 0.6195]], "relaxed_in": "r²SCAN", "starting_structure": "a calculated one from the Alexandria database"}, "values": {"band_gap_eV": 2.78, "gap_type": "direct", "valence_top_at": "zone-boundary point k = (0, 0, 1.5)", "conduction_bottom_at": "zone-boundary point k = (0, 0, 1.5)", "least_direct_gap_eV": 2.78, "band_gap_with_spin_orbit_eV": 2.76, "least_direct_gap_with_spin_orbit_eV": 2.76}, "ground_state": {"method": "r²SCAN", "program": "dft", "energy_above_hull_meV_per_atom": 0, "band_gap_eV": 1.98, "band_gap_with_spin_orbit_eV": 1.97, "magnetic_order": "none"}, "run_times": {"this_property": ["HSE06 single point with band energies (34 atoms, 25 k-points, bands at 4 k-points): 1.9 min on 16 vCPUs (AMD EPYC).", "HSE06 single point (34 atoms, 2×2×2 k-mesh): 17 s on 16 vCPUs (AMD EPYC).", "HSE06+SOC single point (34 atoms, 2×2×2 k-mesh): 1.7 min on 16 vCPUs (AMD EPYC).", "Together these used 61 vCPU-minutes."]}}